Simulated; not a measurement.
{"material": "amorphous Si₈₈H₁₂ at 2.144 g/cm³", "nominal_atomic_percent": {"H": 12.0, "Si": 88.0}, "how_its_cells_were_made": "Learned potentials (NEPs) cooled 6 melts of about 109 atoms (starting temperature 2100 to 2400 K) at 4.5 to 21 K/ps, at the stated density. Of several coolings of each, the amorphous one of lowest energy was annealed by the learned potential PET-MAD. The amorphous ones were 6 from NEP89. VASP, in r²SCAN+rVV10 without spin, then relaxed each glass's atoms at 0 K. Springs hindered gas molecules from forming while it was hot. The density is an input. So fast a quench leaves far more dangling bonds than a real film has, and the composition may really crystallise or unmix.", "cell": "Number 2 of 6. One cell's values scatter about the glass's.", "atoms_in_the_cell": {"H": 12, "Si": 94}, "structure": {"method": "A learned potential's quench, last relaxed in r²SCAN+rVV10 by our DFT code.", "cubic_cell_side_angstrom": 12.712, "positions_angstrom": {"H": [[9.39, 1.46, 6.56], [8.31, 3.32, 5.2], [9.86, 10.99, 4.01], [8.3, 6.54, 6.49], [11.21, 3.64, 3.36], [8.53, 9.44, 5.83], [10.64, 8.29, 3.3], [11.86, 5.53, 6.17], [12.54, 8.96, 3.36], [0.61, 6.11, 4.59], [11.01, 10.91, 5.84], [11.32, 1.7, 4.9]], "Si": [[1.16, 5.38, 3.4], [10.18, 7.85, 1.95], [12.59, 8.26, 11.28], [11.8, 5.74, 7.65], [4.6, 10.77, 12.41], [1.2, 5.53, 8.56], [6.89, 11.48, 11.94], [8.57, 11.33, 0.82], [1.92, 3.44, 7.86], [1.49, 8.98, 9.68], [7.41, 3.73, 6.33], [0.33, 2.6, 0.95], [6.12, 5.35, 5.29], [7.35, 6.32, 0.06], [10.15, 9.69, 0.42], [10.19, 9.74, 8.95], [5.02, 5.46, 0.31], [7.18, 9.73, 1.94], [4.13, 7.14, 1.65], [1.81, 7.07, 1.81], [11.54, 0.81, 0.5], [4.22, 3.36, 8.14], [1.73, 2.15, 5.89], [1.84, 9.06, 7.25], [1.5, 10.93, 5.8], [9.06, 12.26, 4.0], [6.93, 11.54, 3.43], [2.1, 10.9, 3.48], [10.55, 7.19, 10.73], [0.58, 11.97, 12.3], [5.41, 4.8, 9.55], [0.58, 6.52, 12.61], [4.99, 9.28, 10.74], [12.09, 4.28, 2.34], [6.77, 7.24, 4.11], [0.9, 1.99, 9.38], [1.2, 11.27, 10.11], [8.48, 2.94, 1.75], [2.89, 12.42, 0.07], [8.51, 6.34, 7.95], [10.45, 0.35, 9.37], [4.92, 3.6, 4.24], [2.44, 2.34, 2.08], [7.2, 11.79, 9.67], [4.13, 1.59, 11.94], [2.53, 3.52, 4.06], [4.08, 9.75, 3.66], [3.47, 7.74, 10.03], [1.54, 5.15, 10.95], [8.5, 4.04, 8.36], [7.9, 7.48, 2.09], [12.23, 1.25, 5.99], [5.63, 10.66, 5.09], [8.64, 0.21, 6.24], [7.13, 8.95, 5.62], [6.11, 2.61, 2.44], [3.89, 8.04, 7.74], [5.6, 0.36, 2.25], [9.0, 11.64, 8.22], [11.24, 5.96, 0.99], [1.99, 6.75, 6.78], [4.91, 9.37, 1.5], [11.64, 1.89, 8.14], [10.74, 3.91, 8.62], [5.52, 10.49, 8.79], [10.81, 3.66, 10.94], [9.22, 9.05, 11.04], [4.12, 6.38, 5.94], [11.93, 11.31, 8.88], [9.45, 0.63, 1.91], [7.04, 8.05, 11.11], [6.14, 8.54, 7.66], [10.06, 1.46, 11.43], [0.39, 3.21, 11.37], [12.13, 11.64, 6.5], [7.18, 3.26, 10.15], [12.47, 9.91, 0.28], [0.84, 9.23, 2.3], [6.49, 1.2, 9.16], [4.83, 11.78, 6.93], [3.82, 5.65, 11.02], [6.63, 6.83, 9.14], [3.2, 0.08, 2.35], [6.19, 0.8, 12.66], [6.45, 0.7, 6.89], [9.67, 5.45, 12.06], [4.44, 7.49, 3.92], [4.38, 3.24, 0.91], [7.94, 2.28, 12.22], [2.71, 0.04, 6.69], [5.4, 2.59, 6.27], [10.45, 7.45, 8.44], [4.25, 1.49, 9.62], [2.37, 0.23, 9.01]]}}, "density": {"method": "It's an input.", "g_per_cm3": 2.14}, "pressure": {"method": "The static pressure at that density, in r²SCAN+rVV10 by our DFT code.", "known_error": "It was within 1.5 GPa of VASP's in 19 films. It depends on the quench, and isn't a prediction of a deposited film's stress.", "gpa": 1.1}, "thermal_conductivity": {"method": "Calculated by the harmonic theory of Allen and Feldman, in r²SCAN+rVV10 without spin, by our plane-wave PAW DFT code. That relaxed the cell's atoms again at its volume, to 0.003 eV/Å, and found its force constants by perturbation theory, at 500 eV and the k-point (¼, ¼, ¼). They were interpolated to 4×4×4 wavevectors, with the long-ranged forces of the Born charges. A mode's diffusivity sums its couplings to the others by the heat flux, and we gave that sum's delta function a Gaussian's standard deviation of 1.1 meV, which is four spacings of the lower half of the modes. The modes have Bose–Einstein statistics, and the structure is frozen at every temperature. Anharmonicity, the long free paths of sound waves, any electrons' heat and a film's interfaces are left out.", "known_error": "It failed its check, and can read far too low. For 17 films of silicon nitride, silicon and carbon at room temperature, it gave a median 0.7 of the measured value, and 0.4 to 1.0 for eight in ten. It told them apart no better than one constant does. Hydrogenated silicon came out at a third of the measured value, and a bulk diamond-like carbon at under a tenth. Three carbon films read 0.8 to 1.5 at room temperature, and 0.4 to 0.9 at 100 K.", "cautions": ["Some of these results are doubtful; see the notes after them."], "at_300_k_w_per_m_k": 0.578, "along_x_y_and_z_at_300_k_w_per_m_k": [0.603, 0.611, 0.521], "by_temperature_w_per_m_k": {"100 K": 0.356, "150 K": 0.46, "200 K": 0.52, "250 K": 0.556, "300 K": 0.578, "400 K": 0.603, "500 K": 0.616, "600 K": 0.623}, "notes_on_the_results": {"cautions": ["In this cell, halving or doubling the Gaussian changes the value at 100 K by 14%."]}}, "dielectric_response": {"method": "Perturbation theory in r²SCAN+rVV10 by our DFT code, on a shifted 2×2×2 mesh, with the ions' part from the harmonic modes at Γ. One soft mode can dominate that part in a cell.", "known_error": "These weren't checked against measurements, and defect levels in a quenched cell's gap can inflate them. In 16 cells the electronic constant was a median 7% above that of a method in VASP, and the static one 11%.", "electronic_dielectric_constant": 14.2, "static_dielectric_constant": 15.0, "mean_born_charges_e": {"H": -0.61, "Si": 0.08}}, "run_times": ["r²SCAN+rVV10 relaxation, perturbation theory with a field and Allen–Feldman sums in our DFT code (106 atoms): 2,080 s on 16 vCPUs (AMD EPYC)."]}